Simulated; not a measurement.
{"formula": "NaFe(SeO3)2", "space_group": "Pnma", "property": "dielectric response", "method": {"name": "r²SCAN+U (U = 2.5 eV on Fe) finite displacements for the vibrations and the Born charges, by forces and Berry phases, and HSE06 perturbation theory for the electronic permittivity, at 0 K, in its magnetic order", "program": "dft", "known_error": "In our tests of this method on magnetic insulators in which HSE06 gave a value, most of them with a U, the electronic permittivity was typically 5% from the measured one (12 crystals, whose mean errors reached 10%), and the static one typically 7% (15, many measured at room temperature, whose mean errors reached 21%)."}, "notes": ["Perturbation theory here doesn't take r²SCAN with spin, so the electronic permittivity is HSE06's, on the same structure.", "The indices and the reflectance, at normal incidence, hold well below the gap and above the vibrations, and the polarisability is by Clausius and Mossotti's relation. A single permittivity is a mean over directions, and the single index and the reflectance follow from the mean electronic permittivity. The principal indices are listed lowest first, and the birefringence is their spread.", "Tensors have x along a and y in the plane of a and b, and a Born tensor is that of the atom at its site's listed position, with a row for each direction of the field. An element's sites are numbered in the structure's order.", "The listed frequencies are harmonic, at Γ and transverse, with each degenerate set given once, and a negative one is imaginary. Stability away from Γ wasn't calculated.", "The remaining notes are on the crystal's structure and ground state.", "In our tests on oxides, the gap in r²SCAN with a U missed measured ones by 0.5 eV on average, and was about as often too wide as too narrow.", "r²SCAN+U can choose the wrong magnetic order, or give one to a crystal that really has none."], "values": {"static_permittivity": null, "electronic_permittivity": 3.62, "ionic_permittivity": null, "refractive_index": 1.9, "principal_refractive_indices": [1.844, 1.874, 1.988], "birefringence": 0.144, "reflectance_below_the_gap": 0.097, "electronic_polarisability_Å3_per_formula_unit": 14.9, "static_permittivity_tensor": null, "electronic_permittivity_tensor": [[3.4, 0, 0], [0, 3.95, 0], [0, 0, 3.51]], "born_charges_e": [{"site": "Na", "mean": 1.23, "tensor": [[1.17, 0, -0.05], [0, 1.17, 0], [-0.08, 0, 1.36]]}, {"site": "Fe", "mean": 4.25, "tensor": [[3.9, 0, -0.64], [0, 4.84, 0], [-0.44, 0, 4.0]]}, {"site": "Se1", "mean": 2.94, "tensor": [[3.07, 0, -0.87], [0, 3.51, 0], [-1.3, 0, 2.23]]}, {"site": "Se2", "mean": 2.76, "tensor": [[1.72, 0, -0.54], [0, 3.49, 0], [0.51, 0, 3.07]]}, {"site": "O1", "mean": -2.05, "tensor": [[-2.71, 0, 0.75], [0, -1.05, 0], [1.55, 0, -2.4]]}, {"site": "O2", "mean": -1.65, "tensor": [[-1.27, 0, 0.82], [0, -0.9, 0], [-0.32, 0, -2.79]]}, {"site": "O3", "mean": -1.86, "tensor": [[-1.59, 0.76, -0.01], [1.4, -2.71, 0.24], [-0.11, 0.26, -1.28]]}, {"site": "O4", "mean": -1.88, "tensor": [[-1.35, -0.75, 0.35], [-0.49, -2.83, 1.33], [0.1, 0.77, -1.45]]}], "infrared_active_frequencies_cm-1": [-49, 61, 72, 89, 104, 111, 111, 118, 141, 148, 150, 159, 167, 177, 201, 216, 221, 224, 242, 246, 248, 297, 306, 319, 334, 358, 375, 381, 401, 402, 410, 467, 499, 522, 523, 670, 676, 704, 705, 770, 812, 833, 839, 843, 851], "permittivity_that_each_adds": null, "other_optical_frequencies_cm-1": [-51, -43, -42, 40, 53, 71, 73, 94, 97, 102, 103, 106, 109, 119, 120, 126, 126, 128, 128, 138, 147, 149, 150, 157, 157, 162, 173, 187, 194, 197, 199, 214, 218, 224, 237, 244, 245, 256, 293, 303, 304, 309, 349, 351, 359, 362, 382, 391, 397, 404, 418, 422, 424, 427, 478, 492, 515, 525, 671, 674, 675, 676, 686, 688, 695, 729, 736, 784, 817, 832, 852, 854], "highest_polar_longitudinal_frequency_cm-1": 872}, "structure": {"cell": {"a": 12.56, "b": 5.383, "c": 7.939}, "sites": [["Na", "4c", 0.1104, 0.25, 0.0129], ["Fe", "4c", 0.3994, 0.25, 0.201], ["Se", "4c", 0.2075, 0.25, 0.4927], ["Se", "4c", 0.4315, 0.25, 0.7883], ["O", "4c", 0.3386, 0.25, 0.4374], ["O", "4c", 0.4795, 0.25, 0.9878], ["O", "8d", -0.0005, 0.0086, 0.8002], ["O", "8d", 0.2111, 0.0022, 0.6268]], "relaxed_in": "r²SCAN+U (U = 2.5 eV on Fe)", "starting_structure": "a calculated one from the Materials Project"}, "ground_state": {"method": "r²SCAN+U", "program": "dft", "energy_above_hull_meV_per_atom": 0, "magnetic_order": "antiferromagnetic"}, "notes_on_the_results": {"notes": ["The static permittivity is too unsure to count as a result. A vibration at Γ is imaginary, at 51i cm⁻¹, so in r²SCAN+U the crystal would distort, unless zero-point motion or heat holds it. The ions' response holds only at a minimum. Moving the atoms along the vibration at 51i cm⁻¹ would lower the space group to P2_1/c. From the electrons and the real vibrations alone, the static permittivity would be 9.00 along a, 16.2 along b and 9.87 along c, with a mean of 11.7.", "The lowest optical vibration's kinetic energy is 97% O, and the highest one's 93% O.", "By site, the lowest vibration's kinetic energy is 73% O4 and 19% O1.", "The structure's symmetry forbids piezoelectricity.", "For comparison, the crystal was relaxed again and calculated wholly in PBEsol, with a U of 3.5 eV on Fe. Its volume there is 0.4% smaller. Its gap on the k-mesh is then 2.00 eV. That gives a mean electronic permittivity of 4.44 and no firm static one, with the lowest vibration at 51i cm⁻¹. That relaxation, and any run in PBEsol with phonons or Berry phases, count in this record's times, but not in its values."]}, "run_times": {"this_property": ["r²SCAN+U finite-difference Γ-point phonons with their ground state (40 atoms, 36 k-points, spin-polarised): 20 min on 16 vCPUs (AMD EPYC).", "r²SCAN+U single point with Berry-phase polarisation, 37 runs (40 atoms, 72 k-points, spin-polarised): 21 s to 2.0 min each on 16 vCPUs, summing to 34 min.", "HSE06 single point (40 atoms, 12 k-points, spin-polarised): 47 s on 16 vCPUs (AMD EPYC).", "HSE06 DFPT permittivity and Born charges with their ground state (40 atoms, 12 k-points, further k-points of its own for the field's response, spin-polarised): 12 min on 32 vCPUs (AMD EPYC).", "PBEsol+U single point, 2 runs (40 atoms, spin-polarised): 20 s (24 k-points) and 26 s (105 k-points) on 16 vCPUs.", "PBEsol+U relaxation (40 atoms, 24 k-points, spin-polarised, 7 steps): 27 s on 16 vCPUs (AMD EPYC).", "PBEsol+U single point with band energies, 3 runs (40 atoms, 105 k-points, spin-polarised): from 39 s (bands at 73 k-points) to 57 s (bands at 17 k-points) on 16 vCPUs, summing to 2.3 min.", "PBEsol+U DFPT Γ-point phonons, permittivity and Born charges with their ground state (40 atoms, 36 k-points, further k-points of its own for the field's response, spin-polarised): 7.7 min on 16 vCPUs (AMD EPYC).", "Together these used 24 vCPU-hours."]}}